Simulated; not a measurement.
{"formula": "MnNiSi", "space_group": "P2_1/m", "property": "plasma frequency and Fermi velocity", "method": {"name": "r²SCAN", "program": "The DFT code and BoltzTraP2 26.3.1", "known_error": "In our tests on 28 metals, its plasma frequencies missed the measured ones by 13% in the median and were mostly too high, most of all in the magnets Fe and FeSn, at 1.7 and 2.6 times the measured."}, "notes": ["BoltzTraP2 interpolated the bands from 686 irreducible k-points. The sums over the Fermi surface are at 300 K, without spin–orbit coupling. The plasma frequency is Drude's, unscreened. All electrons are taken to have one mean free path λ, which isn't calculated. Correlations that make electrons heavier are left out.", "These are the figures of the magnetic order that is given, and can change much with that order.", "The remaining notes are on the crystal's structure and ground state.", "r²SCAN can give a metal moments that are too large, or that the real one lacks, and can choose the wrong order.", "r²SCAN's large moments on Mn made several metals' volumes over 5% too large in our tests."], "values": {"plasma_frequency_eV": 2.62, "rms_fermi_velocity_1e5_m_per_s": 3.52, "resistivity_times_mean_free_path_1e-16_ohm_m2": 28.5, "lowest_plasma_frequency_eV": 2.56, "highest_plasma_frequency_eV": 2.67, "resistivity_times_mean_free_path_along_best_axis_1e-16_ohm_m2": 25.4, "resistivity_times_mean_free_path_along_worst_axis_1e-16_ohm_m2": 33.2, "spin_polarisation_of_current_percent": 55}, "structure": {"cell": {"a": 5.984, "b": 3.533, "c": 10.259, "beta": 90.54}, "sites": [["Mn", "2e", 0.0206, 0.25, 0.2103], ["Mn", "2e", 0.5305, 0.25, 0.1166], ["Mn", "2e", 0.648, 0.25, 0.4214], ["Ni", "2e", 0.0072, 0.25, 0.5912], ["Ni", "2e", 0.1439, 0.25, 0.9587], ["Ni", "2e", 0.6376, 0.25, 0.7056], ["Si", "2e", 0.239, 0.25, 0.4167], ["Si", "2e", 0.2705, 0.25, 0.75], ["Si", "2e", 0.7617, 0.25, 0.9148]], "relaxed_in": "r²SCAN", "starting_structure": "a calculated one from the Alexandria database"}, "ground_state": {"method": "r²SCAN", "program": "dft", "energy_above_hull_meV_per_atom": 0, "magnetic_order": "ferromagnetic"}, "notes_on_the_results": {"notes": ["The plasma frequency is 2.67 eV along b, 2.62 at 3° from the normal to the bc plane and 2.56 at 3° from c, with a root mean square of 2.62.", "The resistivity times λ is 25.4 × 10⁻¹⁶ Ω m² along b, 28.0 at 21° from [101] and 33.2 at 8° from [10−1], with a harmonic mean of 28.5.", "The mean plasma frequency is 2.31 eV for the majority spin and 1.24 eV for the minority spin, which add in squares. In these sums the two spins have 0.12 and 0.13 states per eV and atom, with root-mean-square velocities of 4.43 and 2.33 × 10⁵ m/s. With one relaxation time, the current's spin polarisation is 55%, in favour of the majority spin."]}, "run_times": {"this_property": ["r²SCAN single point with band energies, 9 runs (18 atoms, 440 k-points, spin-polarised): from 62 s to 2.1 min (both of those: bands at 160 k-points) on 16 vCPUs (Intel Xeon), summing to 12 min.", "BoltzTraP2, band interpolation and Boltzmann transport, 3 runs (18 atoms, 16 bands): from 7 s (104 irreducible k-points) to 11 s (686 irreducible k-points) on 4 vCPUs (AMD EPYC), summing to 26 s.", "Together these used 3.3 vCPU-hours."]}}